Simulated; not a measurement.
{"formula": "Sr2Ir3PdSn4", "space_group": "P-4m2", "property": "Mössbauer parameters", "of": {"nucleus": "119Sn"}, "method": {"name": "r²SCAN", "program": "dft", "known_error": "In our tests its isomer shifts missed 27 measured ones by 0.12 mm/s on average, and its splittings were typically a quarter off, and too large for tin(II)."}, "notes": ["The parameters are for atoms at rest. Velocities are for the γ ray of 23.87 keV. The splitting has the sign of eQVzz, for the excited level's tabulated quadrupole moment Q of −132 mb (Stone, IAEA, INDC(NDS)-0833, 2021). A site's number counts its element's sites in the structure's order.", "The isomer shift is against CaSnO₃ or SnO₂, from the density at the nucleus by a straight line that is fitted to the measured shifts of 27 sites. How well it ranks similar crystals hasn't been tested.", "Spin–orbit coupling is left out, which can move the gradients at and beside Ir and Sn. In our tests it moved some heavy elements' by next to nothing, and Bi's in Bi₂Se₃ by over half."], "structure": {"cell": {"a": 4.619, "c": 10.587}, "sites": [["Sr", "2g", 0, 0.5, 0.2458], ["Ir", "1a", 0, 0, 0], ["Ir", "2g", 0, 0.5, 0.628], ["Pd", "1b", 0.5, 0.5, 0], ["Sn", "1c", 0.5, 0.5, 0.5], ["Sn", "1d", 0, 0, 0.5], ["Sn", "2g", 0, 0.5, 0.875]], "relaxed_in": "r²SCAN", "starting_structure": "a calculated one from the Alexandria database"}, "values": {"sites": {"Sn1": {"isomer_shift_mm_per_s": 1.64, "quadrupole_splitting_mm_per_s": 0.41, "Vzz_1e21_V_per_m2": -4.93, "asymmetry": 0, "Vzz_axis": "along c"}, "Sn2": {"isomer_shift_mm_per_s": 1.64, "quadrupole_splitting_mm_per_s": 0.56, "Vzz_1e21_V_per_m2": -6.76, "asymmetry": 0, "Vzz_axis": "along c"}, "Sn3": {"isomer_shift_mm_per_s": 1.64, "quadrupole_splitting_mm_per_s": -0.85, "Vzz_1e21_V_per_m2": 9.55, "asymmetry": 0.66, "Vzz_axis": "at right angles to c"}}, "mean_isomer_shift_mm_per_s": 1.64}, "ground_state": {"method": "r²SCAN", "program": "dft", "energy_above_hull_meV_per_atom": 12, "magnetic_order": "none"}, "notes_on_the_results": {"notes": ["By Löwdin's projections, Sn1's valence shell holds 1.33 s and 2.64 p electrons, of which the p orbital along the axis of Vzz holds 0.96 electrons, and the two across it 0.84 each on average; Sn2's valence shell holds 1.33 s and 2.63 p electrons, of which the p orbital along the axis of Vzz holds 0.97 electrons, and the two across it 0.83 each on average; Sn3's valence shell holds 1.33 s and 2.78 p electrons, of which the p orbital along the axis of Vzz holds 0.91 electrons, and the two across it 0.93 each on average. These counts move charge from anions to cations, so they compare only between sites with like neighbours, and to about 0.03 electron. In our tests an imbalance of under 0.2 electron followed the gradient poorly. In a few test crystals an s electron was worth about +3.6 mm/s of shift, and a p electron −0.4."]}, "run_times": {"this_property": ["r²SCAN single point with electric field gradients (10 atoms, 1,690 k-points): 33 s on 16 vCPUs (AMD EPYC).", "r²SCAN single point with electric field gradients (10 atoms, 784 k-points): 57 s on 4 vCPUs (AMD EPYC).", "r²SCAN single point (10 atoms, 384 k-points): 48 s on 4 vCPUs (AMD EPYC).", "Together these used 16 vCPU-minutes."]}}